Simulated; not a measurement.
{"formula": "ZnSiAs2", "space_group": "I-42d", "property": "point defect", "of": {"defect": "Li on Zn's site"}, "method": {"name": "r²SCAN supercell at one k-point, searched from several starting structures in PBEsol, corrected for its size, and set against HSE06's band edges", "program": "VASP 6.6.1, with our DFT code for the band edges and the permittivity, and pydefect 0.10.1 for the correction", "known_error": "Twenty-four acceptors' levels were 0.26 eV from measured ones on average, and mostly too deep; formation energies were 0.5 eV off for Schottky and Frenkel pairs, nearly all in halides, and a like calculation of neutral oxygen vacancies was 0.8 eV off."}, "notes": ["Charges from +1 to −1 were calculated, in a supercell of 48 atoms whose images lie 10.4 Å apart. There, at one mean-value k-point, away from Γ, VASP relaxed six defect structures with PBEsol, and then, with r²SCAN, the best at each charge that the defect held. A relaxation stops, often at its first step in the second functional, once it is predicted to gain under 4 meV more in the first or 8 meV in the second, and that gain is counted. One that runs out of steps may have up to 50 meV left. The size correction (after Kumagai and Oba) uses a static permittivity of 12.6.", "Only the nearest neighbours are listed, so longer bonds may be left out.", "The remaining notes are on the crystal's structure and ground state.", "The gap in r²SCAN is typically 20 to 30% too narrow, by our tests."], "structure": {"cell": {"a": 5.606, "c": 10.926}, "sites": [["Zn", "4a", 0, 0, 0], ["Si", "4b", 0, 0, 0.5], ["As", "8d", 0.2628, 0.25, 0.125]], "relaxed_in": "r²SCAN", "starting_structure": "a calculated one from the Materials Project"}, "values": {"host_band_gap_eV": 1.77, "stable_charges": [0, -1], "transition_levels": [{"charges": "0/-1", "above_valence_band_eV": 0.03, "below_conduction_band_eV": 1.74, "kind": "shallow acceptor"}], "formation_energy_with_fermi_level_at_valence_band_top_eV": {"0": 0.9, "-1": 0.93}, "formation_energy_with_fermi_level_in_mid_gap_eV": 0.05, "growth_for_these_energies": {"favours_the_defect": "most", "chemical_potentials_from_elements_at_0_K_eV": {"Li": -1.17, "Zn": -0.75}, "in_equilibrium_with": ["solid SiAs (structure by analogy)", "solid Li₃Si₃As₇ (structure by analogy)", "solid Li₂SiAs₂ from our own calculations"]}}, "ground_state": {"method": "r²SCAN", "program": "our DFT code", "energy_above_hull_meV_per_atom": 0, "magnetic_order": "none"}, "notes_on_the_results": {"notes": ["Aligned by the mean electrostatic potential, HSE06's valence-band top lies 0.22 eV below r²SCAN's, and its conduction-band bottom 0.12 eV above r²SCAN's, whose gap is 1.43 eV with the supercell's settings. Unless it is said below, a deep level stays put while those edges move, so its depth changes by that edge's shift.", "The level (0/−1) is shallow: no deeper state of its hole was found by a search that began in PBEsol, and a hydrogen-like model with a calculated band mass of 0.35 free-electron masses binds it by roughly 0.03 eV.", "At a charge of −1, it has 4 As at 2.44 Å, where Zn had 4 As at 2.45 Å.", "With the Fermi level less than 0.83 eV below the conduction-band bottom its energy is below zero, so it would form until it had pushed the Fermi level back."]}, "run_times": {"this_property": ["Our DFT code, r²SCAN single point (8 atoms, 75 k-points): 4 s on 4 vCPUs (AMD EPYC).", "Our DFT code, HSE06 single point with band energies (8 atoms, 5×5×5 k-mesh, bands at 3 k-points): 44 s on 16 vCPUs (AMD EPYC).", "Our DFT code, r²SCAN single point with band energies (8 atoms, 5×5×5 k-mesh, bands at 4 k-points): 4 s on 4 vCPUs (AMD EPYC).", "Our DFT code, r²SCAN DFPT Γ-point phonons, permittivity and Born charges with their ground state (8 atoms, 147 k-points, 9×9×9 k-mesh for the density and further k-points of its own for the field's response): 49 s on 16 vCPUs (AMD EPYC).", "pydefect, finite-size charge corrections, 5 runs: 1 to 2 s each on 4 vCPUs (AMD EPYC), summing to 8 s.", "Its runs, timed or not, include those on the perfect crystal, and any on an element, but not those behind its hull of competing phases."]}}